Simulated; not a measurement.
{"formula": "CoMnP4O12", "space_group": "C2/c", "property": "band gap", "method": {"name": "HSE06, without phonons or spin–orbit coupling", "program": "dft", "known_error": "In our tests on 44 magnetic insulators of 3d metals, HSE06 missed the measured gap, mostly an edge of absorption, by 0.7 eV on average, and was usually too wide."}, "notes": ["Whether the gap is direct is judged in the zone of the magnetic cell, which is twice as large as the crystal's primitive cell and folds its bands.", "Excitations within a partly filled d shell can absorb light far below this gap.", "The remaining notes are on the crystal's structure and ground state.", "r²SCAN+U can choose the wrong magnetic order, or give one to a crystal that really has none."], "structure": {"cell": {"a": 11.941, "b": 8.427, "c": 10.002, "beta": 118.78}, "sites": [["Co", "4c", 0.25, 0.25, 0], ["Mn", "4e", 0, 0.5498, 0.25], ["P", "8f", 0.0078, 0.2317, 0.4757], ["P", "8f", 0.1948, 0.0057, 0.6971], ["O", "8f", 0.0357, 0.3736, 0.4116], ["O", "8f", 0.0505, 0.2507, 0.9207], ["O", "8f", 0.0794, 0.1131, 0.1605], ["O", "8f", 0.1372, 0.1327, 0.5619], ["O", "8f", 0.2047, 0.4177, 0.8235], ["O", "8f", 0.2331, 0.0795, 0.8463]], "relaxed_in": "r²SCAN+U (U = 2.3 eV on Co and 1.7 eV on Mn)", "starting_structure": "a guess, made by putting other elements into another crystal's structure, and relaxing or resizing it with learned potentials"}, "values": {"band_gap_eV": 4.82, "gap_type": "direct", "least_direct_gap_eV": 4.82, "sizes_of_the_largest_moments_within_atomic_spheres_μB": {"Mn": 4.23, "Co": 2.65}}, "ground_state": {"method": "r²SCAN+U", "program": "dft", "energy_above_hull_meV_per_atom": 0, "band_gap_eV": 3.47, "magnetic_order": "antiferromagnetic"}, "run_times": {"this_property": ["HSE06 single point with band energies (72 atoms, 8 k-points, bands at 4 k-points, spin-polarised): 2.4 min on 32 vCPUs (AMD EPYC)."]}}